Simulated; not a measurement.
{"formula": "K2CdFeCl6", "space_group": "P-1", "property": "effective masses", "method": {"name": "r²SCAN+U+rVV10 without spin–orbit coupling or phonons, as the bare bands' conductivity masses, averaged over each edge's carriers at 300 K", "program": "The DFT code and BoltzTraP2 26.3.1"}, "notes": ["A carrier's mass is the harmonic mean over directions.", "The distance to the next band is the least at one k-point, among the states within 0.1 eV of the edge.", "The moments are held in their order, which a real crystal may have lost at 300 K. Another order, even of nearly the same energy, can halve or double a heavy mass.", "Values are capped at 50 mₑ. A heavier mass is only rough, and the interpolation's noise can make it far too light.", "These masses can depend strongly on the U, and with the same U two codes differed by a quarter in one of our tests. Real carriers in such a crystal may hop as small polarons, which are left out.", "The remaining notes are on the crystal's structure and ground state.", "In our tests on five chlorides and bromides, the gap in r²SCAN with a U was up to 1.5 eV too narrow.", "r²SCAN+U+rVV10 can choose the wrong magnetic order, or give one to a crystal that really has none.", "With a U, an order of the d orbitals can distort a crystal far more than it really does."], "caution": "Some of these results are doubtful; see the notes after them.", "structure": {"cell": {"a": 6.899, "b": 6.961, "c": 7.107, "alpha": 119.03, "beta": 118.76, "gamma": 90.39}, "sites": [["K", "2i", 0.2505, 0.7467, 0.5016], ["Cd", "1a", 0, 0, 0], ["Fe", "1e", 0.5, 0.5, 0], ["Cl", "2i", 0.1944, 0.3203, 0.9947], ["Cl", "2i", 0.2528, 0.2632, 0.5084], ["Cl", "2i", 0.3216, 0.8112, 0.0088]], "relaxed_in": "r²SCAN+U+rVV10 (U = 2.5 eV on Fe)", "starting_structure": "a calculated one from the Alexandria database"}, "values": {"electron_mass_mₑ": 0.96, "electron_masses_by_direction_mₑ": {"at 8° from the normal to the ab plane": 0.66, "at 8° from [1−10]": 0.69, "along [110]": 5.6}, "electron_density_of_states_mass_mₑ": 1.2, "effective_density_of_conduction_states_at_300_K_per_cm3": 3.3e+19, "distance_to_the_next_conduction_band_of_its_spin_eV": 0.12, "hole_mass_mₑ": 6.6, "hole_masses_by_direction_mₑ": {"along [011]": 4.2, "at 2° from [101]": 4.6, "along [110]": "over 50"}, "hole_density_of_states_mass_mₑ": 6.5, "effective_density_of_valence_states_at_300_K_per_cm3": 4.1e+20, "distance_to_the_next_valence_band_of_its_spin_eV": 0.57}, "ground_state": {"method": "r²SCAN+U+rVV10", "program": "dft", "energy_above_hull_meV_per_atom": 33, "magnetic_order": "antiferromagnetic"}, "notes_on_the_results": {"notes": ["Holes: 4.25 mₑ along [011], 4.62 at 2° from [101] and 70000 along [110], with a harmonic mean of 6.64. Their density-of-states mass, with all bands and valleys, is 6.48 mₑ. At the edge's own wavevector, the next band of its spin lies 0.64 eV lower. Among the states within 0.1 eV of the edge, that vertical distance falls to about 0.57 eV.", "The magnetic cell is twice as large as the crystal's primitive cell. That folds the bands, so the next band can be the same one, brought from another wavevector.", "The remaining notes are on the crystal's structure and ground state.", "The crystal's relaxation began in space group R-3 with 10 atoms in the primitive cell, and didn't keep that symmetry."], "on_the_method": {"known_error": "We have no test on magnets or on bands as narrow as its holes', whose masses depend strongly on the functional and the U, and whose real carriers often hop as small polarons."}}, "run_times": {"this_property": ["r²SCAN+U+rVV10 single point with band energies, 7 runs (20 atoms, 90 k-points, spin-polarised): from 38 s (bands at 1 k-point) to 3.5 min (bands at 320 k-points) on 16 vCPUs (Intel Xeon), summing to 12 min.", "BoltzTraP2, band interpolation and Boltzmann transport (20 atoms, 8 bands, 573 irreducible k-points): 19 s on 4 vCPUs (Intel Xeon).", "Together these used 3.3 vCPU-hours."]}}